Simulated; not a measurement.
{"formula": "CaSc2VO6", "space_group": "P1", "property": "relaxed structure and formation energy", "method": {"name": "r²SCAN+U (U = 1 eV on V)", "program": "dft", "known_error": "On oxides and halides with a U in our tests, it missed measured formation enthalpies by 0.03 eV per atom and volumes by 1% on average. Its competing phases and elements may have used one too. Put on one zero, their energies agreed within 0.13 meV per atom in nine of ten, but about one magnetic run in fifty ended in another state."}, "notes": ["A learned potential took the relaxation's first steps, and DFT finished it. No distortion of lower symmetry was looked for, except any that an order of spins or orbitals brings, so the crystal may be unstable against one.", "The hull is built from a list of measured and predicted phases of these elements, in the same method. Most of those were relaxed by a learned potential and then loosely by DFT, which in a few left the potential's cell as it was.", "The energies of the metals with a U, and of O₂, F₂ and Cl₂, each have a shift that is fitted to measured formation enthalpies.", "A label such as Sc1 counts that element's sites, in the structure's order.", "The formation energy is relative to fcc Ca, hcp Sc (ferromagnetic in r²SCAN, unlike the real metal; the moments lower that metal by about 40 meV per Sc atom), V's fitted energy and O₂'s fitted energy.", "Our list of phases has no other structure of this formula, so none was compared.", "In our tests on six oxides and oxyhalides of Ti or V with one d electron, the gap in r²SCAN with a U was 0.1 to 0.7 eV too narrow in three, but about 0.8 too wide in the three whose measured gaps are only 0.1 to 0.2 eV.", "r²SCAN+U can choose the wrong magnetic order, or give one to a crystal that really has none.", "A U can give moments to a compound with one d electron that really has none, as it does the metal SrVO₃, and VO₂, whose ions really pair."], "caution": "Some of these results are doubtful; see the notes after them.", "values": {"formation_energy_eV_per_atom": -3.352, "energy_above_hull_meV_per_atom": 94, "band_gap_eV": 1.4, "gap_is_direct": false, "least_direct_gap_eV": 1.46, "density_g_per_cm3": 3.91, "volume_Å3_per_atom": 11.75, "magnetic_order": "ferromagnetic", "kind_of_order_is_decided_in_this_method": false, "net_moment_μB_per_formula_unit": 1.0, "dimensions_of_bonding": 3, "is_polar": true, "nearest_neighbours_Å": {"V–O": 1.83, "Sc–O": 2.02, "Ca–O": 2.22}, "neighbours": {"Ca": "6 O at 2.22 to 2.53 Å [CaO₆ octahedron, uneven bonds, angles 74 to 111°; 2 more O at 3.26 to 3.34 Å]", "Sc1 and Sc2": "6 O at 2.02 to 2.27 Å [ScO₆ octahedron, uneven bonds, angles 72 to 102°]", "V": "6 O at 1.83 to 2.03 Å [VO₆ octahedron, uneven bonds, angles 79 to 102°]", "O1, O3 and O5": "1 V at 1.83 to 2.02 Å, 2 Sc at 2.06 to 2.27 Å and 1 Ca at 2.44 to 2.53 Å", "O2, O4 and O6": "1 V at 1.98 to 2.03 Å, 2 Sc at 2.02 to 2.17 Å and 1 Ca at 2.22 to 2.24 Å"}, "shortest_distances_of_other_pairs_Å": {"Sc–V": 2.92, "Ca–Sc": 3.12, "Ca–V": 3.67, "Sc–Sc": 3.78}, "lowest_mixture_of_other_formulas": [{"formula": "Sc2O3", "space_group": "Ia-3", "share_of_atoms": 0.5, "formation_energy_eV_per_atom": -3.946, "structure_is_from": "the Materials Project"}, {"formula": "CaVO3", "space_group": "P2_1/c", "share_of_atoms": 0.5, "formation_energy_eV_per_atom": -2.946, "structure_is_from": "the Materials Project"}], "energy_above_that_mixture_meV_per_atom": 94}, "structure": {"cell": {"a": 5.295, "b": 5.345, "c": 5.648, "alpha": 61.93, "beta": 62.82, "gamma": 60.61}, "sites": [["Ca", "1a", 0, 0, 0], ["Sc", "1a", 0.217, 0.2121, 0.3458], ["Sc", "1a", 0.7186, 0.7298, 0.8235], ["V", "1a", 0.5182, 0.527, 0.4357], ["O", "1a", 0.1313, 0.7916, 0.6227], ["O", "1a", 0.3564, 0.5729, 0.1585], ["O", "1a", 0.4289, 0.1395, 0.6307], ["O", "1a", 0.5697, 0.912, 0.1523], ["O", "1a", 0.7698, 0.4417, 0.6241], ["O", "1a", 0.9065, 0.3618, 0.1507]], "relaxed_in": "r²SCAN+U (U = 1 eV on V)", "before_relaxation": {"source": "a calculated one from the Alexandria database", "space_group": "P1", "cell": {"a": 5.349, "b": 5.402, "c": 5.715, "alpha": 62, "beta": 62.8, "gamma": 60.5}, "sites": [["Ca", "1a", 0, 0, 0], ["Sc", "1a", 0.2171, 0.2109, 0.3474], ["Sc", "1a", 0.7204, 0.7295, 0.8229], ["V", "1a", 0.5183, 0.5255, 0.4353], ["O", "1a", 0.1295, 0.7928, 0.6258], ["O", "1a", 0.3544, 0.5726, 0.1614], ["O", "1a", 0.4309, 0.1357, 0.6316], ["O", "1a", 0.57, 0.9128, 0.1523], ["O", "1a", 0.7718, 0.4426, 0.6269], ["O", "1a", 0.9078, 0.3596, 0.1522]]}}, "notes_on_the_results": {"notes": ["The lowest orders that were compared lie within 1 meV per magnetic atom of each other, so in this method the crystal would order only below about 10 K, if at all, unless other pairs of spins couple more strongly.", "Through its 6 O, Ca shares a face with 1 Sc, edges with 3 Sc, and corners with 3 Sc and 6 V. Through its 6 O, Sc1 shares a face with 1 Ca, edges with 3 V, and corners with 3 Ca and 6 Sc (Sc–O–Sc 124 to 143°). Through its 6 O, Sc2 shares a face with 1 V, edges with 3 Ca, and corners with 6 Sc (Sc–O–Sc 124 to 143°) and 3 V. Through its 6 O, V shares a face with 1 Sc, edges with 3 Sc, and corners with 6 Ca and 3 Sc.", "The magnetic order is undecided, since the lowest states are too close to rank with confidence.", "The gap depends on the order: in r²SCAN+U and on the same k-points, another state, with opposed spins and no net moment, has a gap that is 0.10 eV wider.", "Occupations of the d shells' natural orbitals, out of 1 for each spin, with U = 1 eV on V: V, majority 0.99, 0.36, 0.30, 0.21 × 2 and minority 0.31, 0.29, 0.17 × 2, 0.11.", "The electrons with a U may settle in several states, and this is the lowest that a search found in this cell.", "The band gap is indirect, from the zone-boundary point k = (0.5, 0, 0) to the zone-boundary point k = (0, 0.5, 0). Both edges of the gap belong to the majority spin. The least direct gap within one spin lies at a point near k = (0.58, 0.11, 0.2). Here k is in the reciprocal axes of the conventional cell."]}, "run_times": {"relaxation_and_ground_state": ["The learned potential PET-OMat, first guess at the structure, which DFT may not use (10 atoms): 8 s on 4 vCPUs (Intel Xeon).", "r²SCAN+U single point, 11 runs (10 atoms): from 11 s (100 k-points, light settings) to 43 s (100 k-points, spin-polarised) on 4 vCPUs (AMD EPYC), summing to 4.0 min.", "r²SCAN+U single point, 8 runs (20 atoms, spin-polarised): from 12 s (40 k-points, light settings) to 52 s (196 k-points) on 16 vCPUs (AMD EPYC), summing to 2.6 min.", "r²SCAN+U search for the lowest filling of the orbitals, 2 runs (10 atoms, 3×3×3 k-mesh, spin-polarised, light settings): 19 to 27 s each on 4 vCPUs (AMD EPYC).", "r²SCAN+U relaxation, 3 runs (10 atoms, spin-polarised): from 33 s (7×7×7 k-mesh, 2 steps) to 44 s (100 k-points, 9 steps) on 16 vCPUs (AMD EPYC), summing to 1.9 min.", "r²SCAN+U single point with band energies, 3 runs (10 atoms, 392 k-points, spin-polarised): from 22 s (bands at 36 k-points) to 41 s (bands at 262 k-points) on 16 vCPUs (AMD EPYC), summing to 86 s.", "Together these used 1.9 vCPU-hours."]}}